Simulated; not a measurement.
{"formula": "BaIrZn3", "space_group": "Imma", "property": "electric field gradients and quadrupole couplings", "method": {"name": "r²SCAN", "program": "dft", "known_error": "These runs use's own PAW data, which differ from the ground state's."}, "notes": ["The gradients are for atoms at rest. Vzz is the tensor's principal value of largest size. A coupling is the size of eQVzz/h, for the isotope's tabulated quadrupole moment Q (Stone, IAEA, INDC(NDS)-0833, 2021). A site's number counts its element's sites in the structure's order.", "Spin–orbit coupling is left out, which can move the gradients at and beside Ir. In our tests it moved some heavy elements' by next to nothing, and Bi's in Bi₂Se₃ by over half."], "caution": "Some of these results are doubtful; see the notes after them.", "values": {"sites": {"Ba": {"Vzz_1e21_V_per_m2": -2.25, "asymmetry": 0.02, "isotope": "137Ba", "quadrupole_coupling_size_MHz": 12.9, "highest_NQR_line_MHz": 6.43}, "Ir": {"Vzz_1e21_V_per_m2": 5.78, "asymmetry": 0.86, "Vzz_axis": "at 53° to its shortest bond (to Zn)", "isotope": "191Ir", "quadrupole_coupling_size_MHz": 114, "highest_NQR_line_MHz": 63.7}, "Zn1": {"Vzz_1e21_V_per_m2": -13.5, "asymmetry": 0.09, "isotope": "67Zn", "quadrupole_coupling_size_MHz": 39.9, "highest_NQR_line_MHz": 11.9}, "Zn2": {"Vzz_1e21_V_per_m2": -14.8, "asymmetry": 0.04, "isotope": "67Zn", "quadrupole_coupling_size_MHz": 43.7, "highest_NQR_line_MHz": 13.1}}}, "structure": {"cell": {"a": 6.695, "b": 9.573, "c": 7.018}, "sites": [["Ba", "4e", 0, 0.25, 0.4223], ["Ir", "4a", 0, 0, 0], ["Zn", "4e", 0, 0.25, 0.9327], ["Zn", "8g", 0.25, 0.5375, 0.25]], "relaxed_in": "r²SCAN", "starting_structure": "a calculated one from the Open Quantum Materials Database"}, "ground_state": {"method": "r²SCAN", "program": "dft", "energy_above_hull_meV_per_atom": 0, "magnetic_order": "none"}, "notes_on_the_results": {"notes": ["By Löwdin's projections in the DFT code, Ir's d orbitals hold 8.56 electrons, and dxy + dx²−y² − (dxz + dyz)/2 − dz² is −0.07, with z along the axis of Vzz. These counts move charge from anions to cations, so they compare only between sites with like neighbours, and to about 0.03 electron. A positive imbalance makes Vzz more positive, but uneven p orbitals, which aren't counted, often outweigh it.", "The gradient at Ir is less sure than the known error says.", "At Ba, Zn1 and Zn2, a coarser mesh of k-points may change the gradient by up to a quarter, or by 0.04 × 10²¹ V/m² where it is small.", "Where the asymmetry is near 1, Vzz's sign and axis say little."]}, "run_times": {"this_property": ["r²SCAN single point with electric field gradients (10 atoms, 12×12×12 k-mesh): 1.9 min on 4 vCPUs (Intel Xeon).", "r²SCAN single point with electric field gradients on a coarser k-mesh as a check (10 atoms, 10×10×10 k-mesh): 94 s on 4 vCPUs (Intel Xeon).", "r²SCAN single point (10 atoms, 400 k-points): 43 s on 4 vCPUs (AMD EPYC).", "Together these used 17 vCPU-minutes."]}}